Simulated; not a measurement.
{"formula": "Y3WO6(BO3)", "space_group": "P6_3", "property": "dielectric response", "method": {"name": "r²SCAN perturbation theory, at 0 K", "program": "dft", "known_error": "In our tests against measurements, in r²SCAN, electronic permittivities under 5, in transition metals' compounds, were typically 10% off (4 crystals), and static ones under 20 were 4% off (85, mostly measured at room temperature)."}, "notes": ["The indices and the reflectance, at normal incidence, hold well below the gap and above the vibrations, and the polarisability is by Clausius and Mossotti's relation. A single permittivity is a mean over directions, and the single index and the reflectance follow from the mean electronic permittivity. The principal indices are listed lowest first, and the birefringence is their spread.", "Tensors have x along a and y in the plane of a and b, and a Born tensor is that of the atom at its site's listed position, with a row for each direction of the field. An element's sites are numbered in the structure's order.", "The listed frequencies are harmonic, at Γ and transverse, with each degenerate set given once. Stability away from Γ wasn't calculated.", "The static permittivity is for a cell that keeps its shape, so it leaves out any part from a piezoelectric strain.", "The values leave out spin–orbit coupling.", "The remaining notes are on the crystal's structure and ground state.", "In a wide-gap oxide of Ti, V, Nb, Ta, Mo or W, the gap in r²SCAN is typically 0 to 15% below the measured edge of absorption, by our tests."], "structure": {"cell": {"a": 8.467, "c": 5.341}, "sites": [["Y", "6c", 0.0822, 0.3579, 0], ["W", "2b", "1/3", "2/3", 0.4587], ["B", "2a", 0, 0, 0.3329], ["O", "6c", 0.0556, 0.1819, 0.3424], ["O", "6c", 0.1331, 0.6175, 0.2252], ["O", "6c", 0.1982, 0.733, 0.6668]], "relaxed_in": "r²SCAN", "starting_structure": "a guess, made by putting other elements into another crystal's structure, and relaxing or resizing it with learned potentials"}, "values": {"static_permittivity": 15.2, "electronic_permittivity": 4.09, "ionic_permittivity": 11.1, "refractive_index": 2.02, "principal_refractive_indices": [2.013, 2.013, 2.041], "birefringence": 0.027, "reflectance_below_the_gap": 0.114, "electronic_polarisability_Å3_per_formula_unit": 20.1, "static_permittivity_tensor": [[14.7, 0, 0], [0, 14.7, 0], [0, 0, 16.0]], "electronic_permittivity_tensor": [[4.05, 0, 0], [0, 4.05, 0], [0, 0, 4.16]], "born_charges_e": [{"site": "Y", "mean": 3.95, "tensor": [[3.86, 0.4, -0.01], [0.42, 4.02, -0.09], [-0.16, 0.37, 3.97]]}, {"site": "W", "mean": 6.28, "tensor": [[5.77, 0.11, 0], [-0.11, 5.77, 0], [0, 0, 7.29]]}, {"site": "B", "mean": 2.23, "tensor": [[2.85, -0.07, 0], [0.07, 2.85, 0], [0, 0, 0.98]]}, {"site": "O1", "mean": -2.08, "tensor": [[-2.01, 0.2, -0.22], [0.03, -2.65, 0.26], [-0.27, 0.22, -1.58]]}, {"site": "O2", "mean": -2.31, "tensor": [[-2.56, -0.23, -0.57], [-0.16, -1.87, -0.39], [-0.66, -0.39, -2.51]]}, {"site": "O3", "mean": -2.39, "tensor": [[-2.98, 0.3, 0.9], [0.41, -1.56, -0.95], [0.86, -0.74, -2.64]]}], "infrared_active_frequencies_cm-1": [111, 119, 132, 157, 165, 175, 216, 221, 254, 265, 278, 303, 308, 325, 395, 402, 498, 546, 568, 573, 616, 674, 703, 837, 963, 1344], "permittivity_that_each_adds": [0.03, 0.21, 0.0, 0.39, 1.29, 1.3, 0.08, 1.93, 0.95, 0.15, 0.16, 0.66, 0.01, 0.66, 1.07, 1.08, 0.22, 0.06, 0.0, 0.18, 0.08, 0.08, 0.31, 0.04, 0.0, 0.13], "other_optical_frequencies_cm-1": [102, 110, 117, 140, 149, 168, 207, 221, 234, 255, 256, 291, 296, 314, 378, 384, 393, 442, 504, 563, 584, 600, 601, 695, 791, 833, 952, 1289], "highest_polar_longitudinal_frequency_cm-1": 1382}, "ground_state": {"method": "r²SCAN", "program": "dft", "energy_above_hull_meV_per_atom": 9, "magnetic_order": "none"}, "notes_on_the_results": {"notes": ["Of the 11.1 that the ions add to the mean permittivity, 1.93 comes from the vibration at 221 cm⁻¹ (kinetic energy 64% O and 25% Y), 1.30 from that at 175 cm⁻¹ (44% Y, 31% O and 24% W) and 1.29 from that at 165 cm⁻¹ (53% O and 37% Y). The lowest vibration that adds 0.1 or more is at 119 cm⁻¹ (62% Y and 33% O), and adds 0.21. The polar vibrations' mean frequency, weighted by what each adds and taken over inverse squares, is 229 cm⁻¹.", "The lowest optical vibration's kinetic energy is 62% W, 19% Y and 18% O, and the highest one's 74% B and 26% O."]}, "run_times": {"this_property": ["r²SCAN DFPT Γ-point phonons, permittivity and Born charges with their ground state (28 atoms, 45 k-points, further k-points of its own for the field's response): 89 s on 16 vCPUs (AMD EPYC)."]}}